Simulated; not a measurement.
{"reaction": "MoCl6 → MoCl5 + Cl", "what": "Loss of Cl from molybdenum hexachloride as a radical, in the gas", "about": "Each species is calculated as one uncharged molecule in vacuum, in its lowest form found, whatever its form in a real solid, liquid or vapour. Molecules are chosen to fill series, and some have never been made.", "series": ["Loss of Cl from MCl6 as a radical, in the gas", "Loss of X from MoCl5X as a radical, in the gas", "Loss of X from MoX6 as a radical, in the gas", "Loss of Cl from MoClₙ as a radical, in the gas"], "method": {"program": "The DFT code, in Gaussian basis sets, with all electrons and scalar relativity (X2C).", "structures": "Shapes, conformers and spins were searched with the learned potential OrbMol-v2. The lowest few of each spin were then relaxed in PBE0-D3(BJ), which also gave the harmonic vibrations. That used x2c-TZVPPall on C and H, and the energies' basis on other atoms.", "energies": "Single points on those structures, each with a search for lower electronic states, in x2c-TZVPPall (quadruple zeta from K on) with added diffuse functions, and with no counterpoise correction. Open shells are unrestricted, and so is a singlet where that lowers it. Each species has the spin that is lowest in ωB97M-V, which is the main method. ωB97M(2) is a double hybrid. Its second-order term can fail badly for a partly filled d shell, above all in the first row.", "CCSD(T)": "On restricted Hartree–Fock orbitals, in x2c-TZVPPall, plus MP2's change on going to x2c-QZVPPall with added diffuse functions. Hf to Hg instead have cc-pwCVTZ-PP and cc-pwCVQZ-PP, with core potentials. The valence is correlated, with any shells just under it, and the rest is frozen. It isn't extrapolated to a complete basis.", "thermal_terms": "An ideal gas at 1 bar, of rigid rotors with PBE0-D3(BJ)'s unscaled harmonic vibrations. The entropy of modes under about 100 cm⁻¹ is damped by Grimme's formula. Only one conformer counts, so entropies and free energies of floppy molecules are rough. All the methods share these terms, and the spin–orbit shift.", "charges_and_bond_orders": "Intrinsic charges and spin populations come from the DFT code's own form of intrinsic atomic orbitals, and bond orders are Wiberg–Mayer indices in similar orbitals.", "spin_orbit_coupling": "Its shift is that of self-consistent two-component PBE0, in a triple-zeta basis with spin–orbit core potentials on heavy atoms. A light degenerate radical has its first-order lowering instead, and a free F, Cl or Br atom has its hydride's shift plus that lowering (an atom's from the DFT code's built-in PBE atom)."}, "check_against_measurements": "On 30 measured transition metals' bond enthalpies (nearly all to F, Cl or methyl, and none of them to Zr or Hf), ωB97M-V is off by a mean of 18 kJ/mol (4.8%), and passes the marks that were set beforehand. Its changes between like molecules are 23% off, and 47 of the 49 clear ones have the right sign. The other methods' mean errors are PBE0-D3(BJ) 3.7%, r²SCAN-D4 6.2%, ωB97M(2) 5.3%, CCSD(T) 3.8% on 25. CCSD(T)'s leaves out 1 case with a free Cu atom or opposed spins, withheld by a rule made after this check showed that such values can be far off.", "check_of_the_search": "Of 139 random reactions that were searched again, with 2.5 times the effort and other random starts, 0 of 263 species and 2 of 32 saddles came out over 4 kJ/mol lower. The largest fall in a barrier was 41 kJ/mol (13%). The reaction enthalpies moved by a mean of 0.1 kJ/mol (0.04%). That leaves out 1 whose repeat hadn't ended.", "products_less_reactants": {"enthalpy_at_298_K_kJ_per_mol": {"ωB97M-V": 90.9, "PBE0-D3(BJ)": 128.3, "r²SCAN-D4": 167.5, "ωB97M(2)": 128.6, "CCSD(T)": 112.0}, "agreement": "The 5 values agree on its sign. They span 77 kJ/mol, or 84% of ωB97M-V's.", "its_parts_kJ_per_mol": {"ωB97M-V electronic energy": 97.6, "spin–orbit shift": -5.4, "PBE0-D3(BJ) zero-point energy": -3.5, "heating to 298 K": 2.2}, "PBE0-D3(BJ)_entropy_at_298_K_J_per_mol_K": 155, "ωB97M-V_Gibbs_energy_at_1_bar_kJ_per_mol": {"298 K": 45, "500 K": 13, "700 K": -19}, "D3(BJ)_dispersion's_part_of_PBE0's_value_kJ_per_mol": 12.7}, "the_broken_bond_in_PBE0-D3(BJ)": {"ligand": "Cl", "distances_Å": {"Mo–Cl": 2.279}, "bond_order": 0.94, "relaxed_force_constant_N_per_m": 202, "ligand's_intrinsic_charge_e": -0.21, "ligand's_Bader_charge_e": -0.39, "electronic_energy_to_part_the_unrelaxed_fragments_kJ_per_mol": 231, "their_relaxation_afterwards_kJ_per_mol": {"the rest": -95, "the ligand": 0}}, "ceilings_on_the_rate": {"method": "A rough ceiling, as no path was searched: the equilibrium constant, times the rate at which the two products would rejoin if every collision of hard spheres 5 Å across did so, and at most kT/h. A barrier to rejoining, a change of spin or the need to line up makes the real rate lower, perhaps by powers of ten. It's the forward rate alone, in the high-pressure limit, so a small molecule at a reactor's pressure can be far slower, and a surface far faster. The rates aren't checked against measurements, and an error of 10 kJ/mol changes one 8-fold at 300 °C. The methods share their entropies, whose error can be tenfold too, and isn't in the spread.", "200 °C": {"log10_of_the_rate_per_s": {"ωB97M-V": 7.9, "PBE0-D3(BJ)": 3.8, "r²SCAN-D4": -0.5, "ωB97M(2)": 3.8, "CCSD(T)": 5.6}, "spread_across_methods_in_powers_of_ten": 8.5, "in_ωB97M-V": {"set_by": "the products' parting", "ΔH_kJ_per_mol": 91, "log10_of_the_prefactor_of_exp(−ΔH/RT)_per_s": 18.0}}, "300 °C": {"log10_of_the_rate_per_s": {"ωB97M-V": 9.7, "PBE0-D3(BJ)": 6.3, "r²SCAN-D4": 2.7, "ωB97M(2)": 6.2, "CCSD(T)": 7.7}, "spread_across_methods_in_powers_of_ten": 7.0, "in_ωB97M-V": {"set_by": "the products' parting", "ΔH_kJ_per_mol": 91, "log10_of_the_prefactor_of_exp(−ΔH/RT)_per_s": 18.0}}, "400 °C": {"log10_of_the_rate_per_s": {"ωB97M-V": 10.9, "PBE0-D3(BJ)": 8.0, "r²SCAN-D4": 4.9, "ωB97M(2)": 8.0, "CCSD(T)": 9.2}, "spread_across_methods_in_powers_of_ten": 5.9, "in_ωB97M-V": {"set_by": "the products' parting", "ΔH_kJ_per_mol": 91, "log10_of_the_prefactor_of_exp(−ΔH/RT)_per_s": 18.0}}}, "species": [{"species": "MoCl6", "name": "molybdenum hexachloride", "formula": "Cl6Mo", "spin": "singlet", "starts_relaxed": {"by the learned potential": 16, "by DFT, until clearly higher": 3}, "in_PBE0-D3(BJ)": {"bonds_to_the_centre": [{"ligand": "Cl", "count": 6, "distances_Å": {"Mo–Cl": 2.278}, "bond_order": 0.94, "relaxed_force_constant_N_per_m": 203, "ligand's_intrinsic_charge_e": -0.21}], "angles_degrees": {"Cl–Mo–Cl": [90, 180]}, "centre's_charge_e": {"intrinsic": 1.27, "Bader": 2.34}, "dipole_moment_D": 0.01, "highest_filled_level_eV": -9.11, "orbital_gap_eV": 3.33, "zero_point_energy_kJ_per_mol": 21.2, "entropy_at_298_K_J_per_mol_K": 411, "strongest_harmonic_infrared_bands_[cm⁻¹,km/mol]": [[176, 68], [393, 678]], "atoms_Å": "Mo 0.000 0.000 0.000; Cl -0.511 -1.759 1.354; Cl -1.086 1.411 1.422; Cl 1.084 -1.410 -1.423; Cl 0.512 1.758 -1.356; Cl 1.937 0.326 1.153; Cl -1.937 -0.325 -1.155"}}, {"species": "MoCl5", "name": "molybdenum pentachloride", "formula": "Cl5Mo", "spin": "doublet", "⟨S²⟩_in_ωB97M-V": 0.757, "starts_relaxed": {"by the learned potential": 16, "by DFT, until clearly higher": 6}, "in_PBE0-D3(BJ)": {"bonds_to_the_centre": [{"ligand": "Cl", "count": 2, "distances_Å": {"Mo–Cl": 2.229}, "bond_order": 1.02, "relaxed_force_constant_N_per_m": 234, "ligand's_intrinsic_charge_e": -0.21}, {"ligand": "Cl", "count": 2, "distances_Å": {"Mo–Cl": 2.291}, "bond_order": 0.89, "relaxed_force_constant_N_per_m": 210, "ligand's_intrinsic_charge_e": -0.31}, {"ligand": "Cl", "count": 1, "distances_Å": {"Mo–Cl": 2.205}, "bond_order": 1.07, "relaxed_force_constant_N_per_m": 226, "ligand's_intrinsic_charge_e": -0.17}], "angles_degrees": {"Cl–Mo–Cl": [89, 93, 119, 121, 174]}, "centre's_charge_e": {"intrinsic": 1.2, "Bader": 2.09}, "centre's_intrinsic_spin_population": 0.89, "dipole_moment_D": 0.82, "highest_filled_level_eV": -7.73, "orbital_gap_eV": 2.44, "zero_point_energy_kJ_per_mol": 17.7, "entropy_at_298_K_J_per_mol_K": 401, "strongest_harmonic_infrared_bands_[cm⁻¹,km/mol]": [[151, 13], [180, 4], [396, 198], [429, 148], [452, 115]], "atoms_Å": "Mo 0.000 0.000 0.000; Cl -1.721 0.029 -1.417; Cl -1.262 -1.284 1.418; Cl 0.102 1.559 1.590; Cl 1.571 -1.539 -0.168; Cl 1.106 1.438 -1.401"}}, {"species": "Cl", "name": "chlorine atom", "formula": "Cl", "smiles": "[Cl]", "spin": "doublet", "⟨S²⟩_in_ωB97M-V": 0.752}], "run_times": ["search over shapes, conformers and spins, with the learned potential OrbMol-v2, 2 runs (6 to 7 atoms): 12 to 22 s each on 4 vCPUs (AMD EPYC).", "PBE0-D3(BJ) relaxations and vibrations, in the DFT code (7 atoms): 336 s on 8 vCPUs (AMD EPYC).", "single points in four functionals, with PBE0's charges and bond orders, in the DFT code (7 atoms): 182 s on 8 vCPUs (AMD EPYC).", "PBE0-D3(BJ) relaxations and vibrations, in the DFT code, 2 runs (1 to 6 atoms): 5 to 1,957 s each on 4 vCPUs (AMD EPYC, Intel Xeon).", "single points in four functionals, with PBE0's charges and bond orders, in the DFT code, 2 runs (1 to 6 atoms): 7 to 144 s each on 4 vCPUs (AMD EPYC, Intel Xeon).", "PBE0 single points without and with spin–orbit coupling, in the DFT code, 3 runs (2 to 7 atoms): 3 to 94 s each on 4 vCPUs (AMD EPYC).", "CCSD(T) in a triple-zeta basis, and MP2 in a quadruple-zeta one, in the DFT code, 2 runs (6 to 7 atoms): 138 to 484 s each on 16 vCPUs (AMD EPYC).", "CCSD(T) in a triple-zeta basis, and MP2 in a quadruple-zeta one, in the DFT code (1 atoms): 4 s on 4 vCPUs (AMD EPYC).", "PBE0-D3(BJ) single points of the two unrelaxed fragments, in the DFT code (6 atoms): 27 s on 4 vCPUs (AMD EPYC)."]}